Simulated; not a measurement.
{"formula": "NaMg2InSe4", "space_group": "I-42m", "property": "spin–orbit splittings at the band edges", "method": {"name": "r²SCAN with spin–orbit coupling", "program": "dft", "known_error": "In our tests on 11 semiconductors with no atom heavier than tellurium, r²SCAN's split-off energies were typically 5% under the measured ones (in Carrier and Wei, arXiv:cond-mat/0403409), while its gaps are usually too narrow, and its spin splittings have had only one test against measurement (Sakano et al., arXiv:1205.3005)."}, "notes": ["The bands, and so the gap, were made self-consistent with spin–orbit coupling, with no atom moved.", "The remaining notes are on the crystal's structure and ground state.", "The gap in r²SCAN+rVV10 is typically 20 to 30% too narrow, by our tests."], "structure": {"cell": {"a": 6.221, "c": 11.538}, "sites": [["Na", "2a", 0, 0, 0], ["Mg", "4d", 0, 0.5, 0.25], ["In", "2b", 0, 0, 0.5], ["Se", "8i", 0.236, 0.236, 0.3665]], "relaxed_in": "r²SCAN+rVV10", "starting_structure": "a calculated one from the Alexandria database"}, "values": {"r²SCAN_gap_without_the_coupling_eV": 2.62, "r²SCAN_gap_with_the_coupling_eV": 2.51, "valence_top_at": "Γ", "conduction_bottom_at": "Γ", "valence_split_off_energy_eV": 0.35, "valence_spin_splitting_meV": 0, "valence_spin_splitting_coefficient_α_eV_Å": 0.05, "conduction_spin_splitting_meV": 0, "conduction_spin_splitting_coefficient_α_eV_Å": "under 0.05"}, "ground_state": {"method": "r²SCAN+rVV10", "program": "dft", "energy_above_hull_meV_per_atom": 50, "magnetic_order": "none"}, "notes_on_the_results": {"notes": ["Without the coupling, the valence edge at Γ has three levels within 20 meV. With it, the second pair of levels there lies 19 meV lower than the first, and the third 360 meV lower. That fits one threefold level which the crystal field has split, with a split-off energy of 350 meV, though the levels' orbitals weren't examined.", "Without the coupling, the conduction edge isn't a threefold level that lies clear of the other bands, so it gets no split-off energy.", "Spins at the valence edge: the band's two branches lie within 1 meV of each other. Near Γ they part by 2αk, with a linear coefficient α of 0.05 eV Å across [0 0 1] and next to nothing along it. The spins turn the opposite way to k as k goes round the point, in Dresselhaus's pattern. Their component along any one axis makes up at most 50% of their squared length, with each direction of k weighted by its splitting squared. Rashba's pattern makes up 0% of the spins' squared length, with the same weights.", "Spins at the conduction edge: the band's two branches lie within 1 meV of each other. Near Γ they have no splitting that is linear in k, or one with a coefficient under 0.05 eV Å. The fit gives about 0.009, which is too small to be resolved here."]}, "run_times": {"this_property": ["r²SCAN single point, 2 runs (8 atoms): 5 s (75 k-points) and 7 s (200 k-points) on 4 vCPUs (AMD EPYC).", "r²SCAN single point with band energies, 2 runs (8 atoms, 75 k-points): 6 s (bands at 3 k-points) and 14 s (bands at 49 k-points) on 4 vCPUs (Intel Xeon).", "r²SCAN+SOC single point with band energies (8 atoms, 75 k-points, with a search for the band edges over many further k-points): 27 s on 16 vCPUs (Intel Xeon).", "Together these used 9.3 vCPU-minutes."]}}